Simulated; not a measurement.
{"formula": "ScGa2Br5", "space_group": "C2/c", "property": "spin–orbit splittings at the band edges", "method": {"name": "r²SCAN with spin–orbit coupling", "program": "dft", "known_error": "In our tests on 11 semiconductors with no atom heavier than tellurium, r²SCAN's split-off energies were typically 5% under the measured ones (in Carrier and Wei, arXiv:cond-mat/0403409), while its gaps are usually too narrow, and its spin splittings have had only one test against measurement (Sakano et al., arXiv:1205.3005)."}, "notes": ["The bands, and so the gap, were made self-consistent with spin–orbit coupling, with no atom moved.", "The crystal has an inversion, which with time reversal keeps every level twofold, so no band's spins are split.", "Coordinates of k are in the reciprocal axes of the conventional cell.", "The remaining notes are on the crystal's structure and ground state.", "The gap of a halide in r²SCAN+rVV10 is typically 25 to 35% too narrow, by our tests."], "caution": "The crystal's structure or ground state is in some doubt; see the notes after the results.", "structure": {"cell": {"a": 17.83, "b": 6.589, "c": 9.694, "beta": 126.1}, "sites": [["Sc", "4a", 0, 0, 0], ["Ga", "8f", 0.1897, 0.5743, 0.3385], ["Br", "4e", 0, 0.8246, 0.25], ["Br", "8f", 0.079, 0.3253, 0.4908], ["Br", "8f", 0.1685, 0.151, 0.2297]], "relaxed_in": "r²SCAN+rVV10", "starting_structure": "a calculated one from the Alexandria database"}, "values": {"r²SCAN_gap_without_the_coupling_eV": 2.29, "r²SCAN_gap_with_the_coupling_eV": 2.27, "valence_top_at": "near k = (0.33, 0, −0.08)", "conduction_bottom_at": "zone-boundary point k = (0.5, 0.5, 0)", "valence_spin_splitting_meV": 0, "valence_spin_splitting_coefficient_α_eV_Å": 0, "conduction_spin_splitting_meV": 0, "conduction_spin_splitting_coefficient_α_eV_Å": 0}, "ground_state": {"method": "r²SCAN+rVV10", "program": "dft", "energy_above_hull_meV_per_atom": 87, "magnetic_order": "none"}, "notes_on_the_results": {"notes": ["Without the coupling, neither edge is a threefold level that lies clear of the other bands, so no split-off energy is given.", "The remaining notes are on the crystal's structure and ground state.", "The crystal's relaxation moved far from the starting structure."]}, "run_times": {"this_property": ["r²SCAN single point (16 atoms, 24 k-points): 10 s on 4 vCPUs (Intel Xeon).", "r²SCAN single point (16 atoms, 96 k-points): 10 s on 16 vCPUs (Intel Xeon).", "r²SCAN single point with band energies, 2 runs (16 atoms, 24 k-points): 5 s (bands at 38 k-points) and 11 s (bands at 65 k-points) on 16 vCPUs.", "r²SCAN single point with band energies (16 atoms, 24 k-points, bands at 15 k-points): 26 s on 4 vCPUs (Intel Xeon).", "r²SCAN+SOC single point with band energies (16 atoms, 24 k-points, with a search for the band edges over many further k-points): 30 s on 16 vCPUs (Intel Xeon).", "Together these used 17 vCPU-minutes."]}}